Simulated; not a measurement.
{"formula": "TmAlB4", "space_group": "Pbam", "property": "Bader charges", "method": {"name": "r²SCAN, with Bader's analysis of the density", "program": "our DFT code", "known_error": "In our tests on ten compounds of lanthanides with 4f in the core, our DFT code's charge on the lanthanide was 0.03 to 0.08 e higher than VASP's, and no other element's differed by more."}, "notes": ["Sites are numbered by element in the order of the structure's list, and are given only where an element's atoms differ by 0.05 e or more.", "A Bader charge is not an oxidation state: in a salt it's usually smaller, and in an alloy it also counts how the atoms share the space.", "Our own script averages the atoms' charges, and gives any maximum of the density on a bond between two like atoms of a non-metal or metalloid to those atoms.", "Electrons between the atoms, as in an electride, count as an atom's unless the density has a maximum there.", "The remaining notes are on the crystal's structure and ground state.", "Tm is calculated as trivalent, with its 4f electrons held in the core, so their moment and levels are left out. Its PAW file is pslibrary's, regenerated with an added f projector that was set by agreement with VASP."], "structure": {"cell": {"a": 5.906, "b": 11.448, "c": 3.515}, "sites": [["Tm", "4g", 0.1294, 0.1502, 0], ["Al", "4g", 0.1378, 0.4102, 0], ["B", "4h", 0.0262, 0.693, 0.5], ["B", "4h", 0.1142, 0.5473, 0.5], ["B", "4h", 0.133, 0.9693, 0.5], ["B", "4h", 0.2095, 0.8126, 0.5]], "relaxed_in": "r²SCAN", "starting_structure": "a calculated one from the Materials Project"}, "values": {"mean_charges_e": {"Tm": 1.67, "Al": 2.21, "B": -0.97}, "charges_of_unlike_sites_e": {"B1": -0.87, "B2": -1.14, "B3": -0.84, "B4": -1.02}, "mean_basin_volumes_Å3": {"Tm": 12.8, "Al": 4.6, "B": 10.5}}, "ground_state": {"method": "r²SCAN", "program": "our DFT code", "energy_above_hull_meV_per_atom": 0, "magnetic_order_without_4f_moments": "none"}, "run_times": {"this_property": ["Our DFT code, r²SCAN single point with Bader charges (24 atoms, 360 k-points): 21 s on 16 vCPUs (AMD EPYC)."]}}